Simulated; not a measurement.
{"material": "amorphous Ti₆₄Y₃₆ oxide", "nominal_atomic_percent": {"O": 64.54, "Ti": 22.7, "Y": 12.77}, "how_its_cells_were_made": "The learned potential PET-MAD-S 1.6 cooled 6 melts of about 100 atoms (starting temperature 3000 to 3700 K) at 67 to 220 K/ps, with its pressure corrected to DFT's, to 45% of their starting temperature, and then to 300 K in a few ps. VASP, in r²SCAN+rVV10 without spin, then relaxed each glass's atoms and volume at 0 K. Springs kept the hot anions from pairing. So fast a quench leaves more disorder than a real glass has, and the composition may really crystallise or unmix.", "cell": "Number 4 of 6. One cell's values scatter about the glass's.", "atoms_in_the_cell": {"O": 64, "Ti": 23, "Y": 12}, "structure": {"method": "A learned potential's quench, last relaxed in r²SCAN+rVV10 by our DFT code.", "cubic_cell_side_angstrom": 10.567, "positions_angstrom": {"O": [[4.34, 7.18, 2.59], [7.34, 5.21, 8.83], [1.95, 9.89, 7.13], [8.91, 7.42, 7.62], [3.21, 1.44, 4.1], [3.37, 7.82, 8.55], [6.83, 4.56, 6.24], [2.99, 5.86, 10.24], [1.75, 9.67, 4.28], [9.62, 4.75, 7.0], [6.23, 1.0, 5.64], [9.73, 8.45, 2.48], [3.22, 4.99, 3.81], [1.22, 6.92, 2.87], [8.23, 0.2, 2.35], [4.33, 5.53, 6.16], [7.91, 6.37, 2.74], [7.62, 4.1, 0.73], [4.65, 10.37, 7.35], [1.46, 4.32, 1.27], [4.63, 9.68, 9.99], [1.47, 8.0, 10.37], [9.34, 3.31, 9.08], [6.85, 2.46, 8.2], [0.01, 0.58, 5.77], [8.39, 2.41, 6.13], [4.59, 1.73, 9.85], [4.75, 2.95, 5.34], [6.35, 2.14, 3.37], [2.76, 2.11, 1.22], [10.08, 5.09, 2.85], [8.73, 6.53, 5.1], [5.92, 6.49, 0.45], [9.94, 1.99, 3.3], [3.11, 7.59, 5.22], [7.97, 3.81, 4.04], [2.93, 1.76, 6.78], [0.75, 2.94, 6.54], [7.23, 8.84, 9.59], [1.46, 3.28, 3.66], [4.83, 3.95, 0.92], [10.57, 8.04, 5.11], [7.68, 10.11, 7.41], [2.95, 9.48, 1.55], [0.33, 5.48, 9.37], [6.12, 7.25, 4.59], [7.99, 1.08, 10.35], [1.07, 0.43, 2.1], [6.2, 7.18, 7.66], [10.14, 2.55, 0.81], [0.76, 5.42, 5.18], [10.22, 10.31, 10.54], [1.2, 2.39, 8.98], [9.92, 0.86, 8.05], [2.19, 4.74, 7.96], [1.12, 7.25, 7.24], [4.92, 4.56, 8.89], [2.29, 0.01, 9.78], [8.29, 9.99, 4.96], [6.52, 8.71, 2.0], [8.8, 6.98, 10.56], [4.45, 9.94, 4.56], [5.69, 5.08, 3.5], [4.77, 0.6, 2.07]], "Ti": [[6.11, 4.7, 10.47], [1.11, 1.16, 7.2], [5.59, 5.49, 7.44], [1.89, 6.49, 8.96], [4.31, 6.49, 4.38], [4.3, 0.98, 5.74], [1.7, 8.52, 5.8], [3.86, 0.64, 0.48], [9.66, 1.44, 9.84], [1.5, 5.12, 2.9], [6.21, 7.0, 2.27], [3.4, 9.6, 8.44], [7.29, 5.49, 4.28], [1.32, 9.65, 0.47], [10.03, 6.99, 3.47], [0.44, 3.92, 8.21], [10.23, 6.44, 6.4], [0.96, 2.29, 2.1], [7.79, 7.21, 9.07], [6.6, 2.76, 5.16], [8.74, 0.59, 6.46], [7.97, 3.71, 7.81], [3.13, 10.34, 3.32]], "Y": [[6.29, 0.36, 8.93], [8.16, 2.33, 2.03], [7.46, 8.25, 6.15], [6.44, 10.42, 3.51], [9.68, 5.0, 0.54], [4.34, 3.06, 2.87], [3.12, 3.6, 10.01], [2.71, 3.96, 5.85], [10.15, 10.33, 3.69], [3.87, 7.73, 0.42], [8.43, 9.21, 0.8], [10.04, 3.57, 4.83]]}}, "density": {"method": "The volume that VASP's r²SCAN+rVV10 gave after the learned potential's quench.", "known_error": "It was 4% from the measured density (root mean square) in 45 oxide glasses and dense films.", "g_per_cm3": 4.49}, "thermal_conductivity": {"method": "Calculated by the harmonic theory of Allen and Feldman, in r²SCAN+rVV10 without spin, by our plane-wave PAW DFT code. That relaxed the cell's atoms again at its volume, to 0.003 eV/Å, and found its force constants by perturbation theory, at 500 eV and Γ. They were interpolated to 4×4×4 wavevectors, with the long-ranged forces of the Born charges. A mode's diffusivity sums its couplings to the others by the heat flux, and we gave that sum's delta function a Gaussian's standard deviation of 1.2 meV, which is four spacings of the lower half of the modes. The modes have Bose–Einstein statistics, and the structure is frozen at every temperature. Anharmonicity, the long free paths of sound waves, any electrons' heat and a film's interfaces are left out.", "known_error": "It usually reads low, and it failed its check on films. For about 55 bulk oxide glasses at room temperature, it gave a median 0.8 of the measured value, and 0.65 to 1.1 for eight in ten. About a quarter of those were measured as diffusivities, which we multiplied by our own heat capacities. For 19 oxide and nitride films the median was 0.8 too, but that range was 0.5 to 1.6, and it predicted the changes between one laboratory's films no better than assuming none. In–Zn and In–Ga–Zn oxides read 0.45 to 0.75, and no oxide of Hf or Zr could be checked. Other temperatures are nearly unchecked, and the cold values can be much lower still, as Si₃N₄'s was at 100 K.", "at_300_k_w_per_m_k": 1.06, "along_x_y_and_z_at_300_k_w_per_m_k": [1.08, 1.06, 1.02], "by_temperature_w_per_m_k": {"100 K": 0.476, "150 K": 0.696, "200 K": 0.857, "250 K": 0.973, "300 K": 1.06, "400 K": 1.16, "500 K": 1.22, "600 K": 1.25}}, "dielectric_response": {"method": "Perturbation theory in r²SCAN+rVV10 by our DFT code, on a shifted 2×2×2 mesh, with the ions' part from the harmonic modes at Γ. One soft mode can dominate that part in a cell.", "known_error": "These weren't themselves checked against measurements. In 356 oxide cells both constants were a median 2% above those of a method in VASP, whose static constant erred by about 25% against measured oxides. That one was 1.6 to 1.8 times too high for five of nine films with much La or Zr, and only 0.4 to 0.6 of the four highest measured constants, those of Nb₂O₅, SrTa₂O₆, LaLuO₃ and a bismuth borate.", "electronic_dielectric_constant": 4.88, "static_dielectric_constant": 23.4, "mean_born_charges_e": {"O": -2.5, "Ti": 4.83, "Y": 4.11}}, "notes_on_the_results": {"remarks": ["1 of the 6 melts showed Bragg peaks at first, and ended amorphous only when cooled again, faster."]}, "run_times": ["r²SCAN+rVV10 relaxation, perturbation theory with a field and Allen–Feldman sums in our DFT code (99 atoms): 482 s on 16 vCPUs (AMD EPYC)."]}